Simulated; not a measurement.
{"formula": "BaAu2SbAs", "space_group": "P2_1/m", "property": "relaxed structure and formation energy", "method": {"name": "r²SCAN+rVV10", "program": "dft"}, "notes": ["A learned potential took the relaxation's first steps, and DFT finished it. No distortion of lower symmetry was looked for, except any that an order of spins or orbitals brings, so the crystal may be unstable against one.", "The values with spin–orbit coupling rest on a further run, with no atom moved. All the others leave it out.", "The hull is built from a list of measured and predicted phases of these elements, in the same method. Most of those were relaxed by a learned potential and then loosely by DFT, which in a few left the potential's cell as it was.", "In our tests the cohesive energies of 22 transition metals missed by 0.4 eV per atom on average, and a compound carries its elements' errors in proportion.", "The states at the Fermi level are averaged over about 0.1 eV.", "A label such as Au1 counts that element's sites, in the structure's order.", "The formation energy is relative to bcc Ba, fcc Au, rhombohedral Sb and grey As.", "Our list of phases has no other structure of this formula, so none was compared."], "structure": {"cell": {"a": 4.886, "b": 4.757, "c": 10.537, "beta": 91.39}, "sites": [["Ba", "2e", 0.2377, 0.25, 0.2618], ["Au", "2e", 0.2527, 0.25, 0.6066], ["Au", "2e", 0.8121, 0.25, 0.0018], ["Sb", "2e", 0.3048, 0.25, 0.869], ["As", "2e", 0.7495, 0.25, 0.5012]], "relaxed_in": "r²SCAN+rVV10", "before_relaxation": {"source": "a calculated one from the Open Quantum Materials Database", "space_group": "P2_1/m", "cell": {"a": 4.934, "b": 4.793, "c": 10.73, "beta": 91.63}, "sites": [["Ba", "2e", 0.2357, 0.25, 0.2631], ["Au", "2e", 0.2527, 0.25, 0.6096], ["Au", "2e", 0.8102, 0.25, 0.0006], ["Sb", "2e", 0.3039, 0.25, 0.8695], ["As", "2e", 0.7482, 0.25, 0.5014]]}}, "values": {"formation_energy_eV_per_atom": -0.667, "energy_above_hull_meV_per_atom": 0, "cohesive_energy_eV_per_atom": 3.81, "band_gap_eV": 0.0, "states_at_fermi_level_per_eV_per_atom": 0.38, "unenhanced_sommerfeld_coefficient_mJ_per_K2_per_mol_of_atoms": 0.89, "density_g_per_cm3": 9.87, "volume_Å3_per_atom": 24.48, "magnetic_order": "none", "formation_energy_with_spin_orbit_eV_per_atom": -0.674, "band_gap_with_spin_orbit_eV": 0.0, "states_at_fermi_level_with_spin_orbit_per_eV_per_atom": 0.38, "dimensions_of_bonding": 3, "is_polar": false, "nearest_neighbours_Å": {"Au–As": 2.64, "Au–Sb": 2.77, "Ba–Au": 3.4}, "neighbours": {"Ba": "9 Au at 3.40 to 3.97 Å, 4 As (2 at 3.45 and 2 at 3.51 Å) and 4 Sb (2 at 3.56 and 2 at 3.80 Å) [1 more Sb at 4.16 Å]", "Au1": "4 As (2 at 2.64, 1 at 2.67 and 1 at 2.69 Å), 1 Sb at 2.77 Å and 5 Ba (1 at 3.63, 2 at 3.67 and 2 at 3.69 Å)", "Au2": "4 Sb (3 at 2.81 and 1 at 2.82 Å), 2 Au at 3.01 Å and 4 Ba (1 at 3.40, 2 at 3.66 and 1 at 3.97 Å) [2 more Au at 3.87 Å]", "Sb": "5 Au (1 at 2.77, 3 at 2.81 and 1 at 2.82 Å) and 4 Ba (2 at 3.56 and 2 at 3.80 Å) [1 more Ba at 4.16 Å]", "As": "4 Au (2 at 2.64, 1 at 2.67 and 1 at 2.69 Å) and 4 Ba (2 at 3.45 and 2 at 3.51 Å) [distorted AsAu₄Ba₄ triangular dodecahedron]"}, "lowest_mixture_of_other_formulas": [{"formula": "BaAu2Sb2", "space_group": "P2_1/m", "share_of_atoms": 0.5, "formation_energy_eV_per_atom": -0.668, "structure_is_from": "the Materials Project"}, {"formula": "BaAu2As4", "space_group": "Fddd", "share_of_atoms": 0.233, "formation_energy_eV_per_atom": -0.498, "structure_is_by_analogy": true}, {"formula": "BaAuAs", "space_group": "P6_3/mmc", "share_of_atoms": 0.2, "formation_energy_eV_per_atom": -1.08, "structure_is_from": "the Materials Project"}, {"formula": "Au", "share_of_atoms": 0.067}], "energy_above_that_mixture_meV_per_atom": -1}, "notes_on_the_results": {"notes": ["Through its 4 As, Ba shares a face with 1 Au, edges with 4 Ba and 4 Au, and corners with 4 Ba (Ba–As–Ba 87 to 88°) and 4 Au. Through its 4 As, Au1 shares a face with 1 Ba, edges with 4 Ba and 4 Au, and corners with 4 Ba and 4 Au (Au–As–Au 129 to 131°). That count leaves out Sb.", "No lower state came from starting with parallel or opposed spins."], "on_the_method": {"known_error": "On compounds with a large volume per atom in our tests, it missed measured formation enthalpies by 0.06 eV per atom and volumes by 1.7% on average. Its competing phases and elements may have used any of our builds. Put on one zero, their energies agreed within 0.13 meV per atom in nine of ten, but about one magnetic run in fifty ended in another state."}}, "run_times": {"relaxation_and_ground_state": ["The learned potential PET-MAD, first guess at the structure, which DFT may not use (10 atoms): 13 s on 4 vCPUs (AMD EPYC).", "r²SCAN+rVV10 single point, 3 runs (10 atoms): from 16 s (144 k-points, light settings) to 19 s (40 k-points, spin-polarised) on 4 vCPUs (AMD EPYC), summing to 53 s.", "r²SCAN+rVV10 single point, 9 runs: from 11 s (10 atoms, 128 k-points, spin-polarised, light settings) to 27 s (20 atoms, 64 k-points, spin-polarised, light settings) on 16 vCPUs (AMD EPYC), summing to 2.7 min.", "r²SCAN+rVV10 relaxation, 2 runs (10 atoms): 15 s (168 k-points, 6 steps) and 27 s (360 k-points, 5 steps) on 16 vCPUs (AMD EPYC).", "r²SCAN+rVV10 single point with band energies (10 atoms, 196 k-points, bands at 282 k-points): 18 s on 16 vCPUs (AMD EPYC).", "r²SCAN+rVV10 single point with density of states (10 atoms, 72 k-points, 576-point k-mesh for the density of states): 18 s on 16 vCPUs (AMD EPYC).", "r²SCAN+rVV10+SOC single point with density of states (10 atoms, 72 k-points, 576-point k-mesh for the density of states): 52 s on 16 vCPUs (AMD EPYC).", "Together these used 82 vCPU-minutes."]}}